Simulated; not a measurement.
{"formula": "HfZr2C3", "space_group": "P-3m1", "property": "phonon spectrum", "method": {"name": "harmonic phonons by finite displacements in r²SCAN", "program": "The DFT code for the forces and phonopy 4.13 for the interpolation, with our own scripts for the force constants and sums", "known_error": "In our tests on crystals that r²SCAN makes metals without moments, the entropy at 298 K was typically 2% from the measured one and at worst 13% too low (13 crystals), the highest optical frequency at Γ, without any longitudinal shift, typically 4% and at worst 14% (14), and the zone's boundary wasn't tested."}, "notes": ["The force constants are from frozen waves at 8 distinct wavevectors, on a superlattice that is at least 13 Å across.", "The electrons are smeared by 0.15 eV, which weakens any anomaly that comes from the Fermi surface.", "The sums over the modes are given whether or not the crystal survives to each temperature, and leave out anharmonicity, thermal expansion and the electrons' part.", "The k-points can move a metal's low modes far: in our tests a denser mesh raised one by half in one metal, and made a large imaginary one real in another.", "An instability that the Fermi surface causes between the calculated wavevectors could be missed, as could a weak one to a uniform strain.", "The Debye temperature is that of a Debye spectrum with the same mean frequency, and can lie far from the usual one, which rests on the sound waves.", "The dispersion's lines are in the reciprocal axes of the conventional cell, and run from Γ up to the wave that doubles the primitive cell. A point with * is interpolated, which is least sure for the lowest branches, and can make a real mode imaginary.", "The values leave out spin–orbit coupling."], "structure": {"cell": {"a": 3.315, "c": 8.122}, "sites": [["Hf", "1a", 0, 0, 0], ["Zr", "2d", "1/3", "2/3", 0.3321], ["C", "1b", 0, 0, 0.5], ["C", "2d", "1/3", "2/3", 0.8365]], "relaxed_in": "r²SCAN", "starting_structure": "a calculated one from the Open Quantum Materials Database"}, "values": {"has_imaginary_modes": false, "highest_frequency_cm-1": 684, "optical_frequencies_at_gamma_cm-1": [132, 132, 161, 161, 234, 285, 417, 417, 417, 496, 496, 508, 508, 648, 658], "frequencies_at_zone_boundary_cm-1": {"A": [77, 77, 98, 98, 124, 158, 166, 166, 308, 431, 431, 437, 437, 514, 521, 530, 530, 683], "L": [137, 147, 187, 189, 200, 213, 226, 268, 319, 474, 485, 528, 530, 535, 541, 579, 584, 684], "M": [138, 152, 177, 189, 201, 202, 234, 278, 311, 462, 462, 512, 516, 544, 544, 565, 647, 655]}, "dispersion_cm-1": {"(ζ, 0, 0)": {"ζ = 0": [0, 0, 0, 132, 132, 161, 161, 234, 285, 417, 417, 417, 496, 496, 508, 508, 648, 658], "ζ = 1/8*": [65, 66, 100, 139, 151, 167, 174, 234, 279, 424, 433, 481, 486, 493, 526, 528, 639, 650], "ζ = 1/4": [108, 111, 149, 157, 182, 191, 209, 243, 271, 444, 469, 476, 505, 524, 541, 594, 612, 648], "ζ = 3/8*": [130, 141, 173, 179, 195, 197, 237, 262, 294, 463, 479, 485, 523, 527, 539, 580, 644, 655], "ζ = 1/2": [138, 152, 177, 189, 201, 202, 234, 278, 311, 462, 462, 512, 516, 544, 544, 565, 647, 655]}, "(ζ, ζ, 0)": {"ζ = 0": [0, 0, 0, 132, 132, 161, 161, 234, 285, 417, 417, 417, 496, 496, 508, 508, 648, 658], "ζ = 1/6*": [117, 125, 154, 174, 191, 198, 223, 249, 264, 454, 491, 496, 505, 536, 543, 608, 618, 624], "ζ = 1/4": [143, 156, 170, 197, 213, 227, 245, 266, 283, 503, 505, 510, 540, 547, 556, 605, 606, 648], "ζ = 1/3*": [152, 167, 167, 216, 216, 233, 267, 267, 285, 521, 529, 529, 538, 542, 542, 628, 628, 634], "ζ = 1/2": [138, 152, 177, 189, 201, 202, 234, 278, 311, 462, 462, 512, 516, 544, 544, 565, 647, 655]}, "(0, 0, ζ)": {"ζ = 0": [0, 0, 0, 132, 132, 161, 161, 234, 285, 417, 417, 417, 496, 496, 508, 508, 648, 658], "ζ = 1/8*": [23, 23, 37, 129, 129, 162, 162, 225, 290, 418, 418, 424, 484, 484, 516, 516, 628, 670], "ζ = 1/4*": [45, 45, 72, 120, 120, 164, 164, 203, 299, 419, 419, 446, 466, 466, 524, 524, 597, 678], "ζ = 3/8*": [65, 65, 104, 107, 107, 166, 166, 177, 305, 424, 424, 449, 449, 478, 529, 529, 559, 682], "ζ = 1/2": [77, 77, 98, 98, 124, 158, 166, 166, 308, 431, 431, 437, 437, 514, 521, 530, 530, 683]}}, "density_of_states": {"bin_width_cm-1": 40, "percent_of_modes": [0, 1, 3, 11, 13, 11, 7, 4, 0, 0, 2, 6, 11, 15, 3, 8, 5, 0]}, "mean_frequency_cm-1": 369, "mean_frequency_by_element_cm-1": {"Hf": 156, "Zr": 220, "C": 540}, "debye_temperature_of_the_mean_frequency_K": 708, "widest_gap_cm-1": 96, "branch_groups": [{"branches": 9, "range_cm-1": [0, 319], "kinetic_energy_percent": {"Zr": 66, "Hf": 33}}, {"branches": 9, "range_cm-1": [415, 684], "kinetic_energy_percent": {"C": 99}}], "zero_point_energy_meV_per_atom": 68.7, "vibrational_free_energy_meV_per_atom": {"50 K": 69, "100 K": 67, "200 K": 60, "298 K": 45, "600 K": -36, "1000 K": -199}, "vibrational_entropy_J_per_K_mol_atoms": {"50 K": 0.7, "100 K": 3.7, "200 K": 11.2, "298 K": 17.9, "600 K": 32.8, "1000 K": 44.9}, "isochoric_heat_capacity_J_per_K_mol_atoms": {"50 K": 2.1, "100 K": 7.2, "200 K": 14.6, "298 K": 18.8, "600 K": 23.1, "1000 K": 24.2}, "isochoric_specific_heat_at_298_K_J_per_g_K": 0.284, "mean_on_site_force_constant_N_per_m": {"Hf": 279, "Zr": 280, "C": 210}, "rms_displacement_along_one_axis_at_298_K_Å": {"Hf": 0.047, "Zr": 0.048, "C": 0.059}, "rms_displacement_along_one_axis_at_0_K_Å": {"Hf": 0.026, "Zr": 0.03, "C": 0.052}, "rms_displacement_by_axis_at_298_K_Å": {"Hf": {"c": 0.047, "perpendicular to c": 0.048}, "Zr": {"c": 0.048, "perpendicular to c": 0.048}, "C": {"c": 0.059, "perpendicular to c": 0.059}}}, "ground_state": {"method": "r²SCAN", "program": "dft", "energy_above_hull_meV_per_atom": 3, "magnetic_order": "none"}, "notes_on_the_results": {"notes": ["The zone's boundary is listed only where a wave doubles the cell. The softest mode there has 83% of its kinetic energy on Hf and 14% on Zr, and moves the atoms mostly perpendicular to c. Hf moves furthest."]}, "run_times": {"this_property": ["r²SCAN single point (6 atoms, 1,152 k-points): 16 s on 4 vCPUs (Intel Xeon).", "r²SCAN single point, 49 runs: from 14 s (6 atoms, 1,152 k-points) to 3.0 min (24 atoms, 288 k-points) on 16 vCPUs, summing to 55 min.", "phonopy, phonon spectrum and thermal properties from given force constants (6 atoms): 3 s on 4 vCPUs (AMD EPYC).", "phonopy, phonon density of states from given force constants (6 atoms): 1 s on 4 vCPUs (AMD EPYC).", "phonopy, phonon dispersion from given force constants (6 atoms): 2 s on 4 vCPUs (AMD EPYC).", "Together these used 15 vCPU-hours."]}}